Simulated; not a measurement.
{"material": "amorphous Ca₀.₉Si₀.₁O₁.₁ on GaN", "family": "amorphous insulators on GaN and silicon carbide", "design": {"channel": "GaN", "host": "Ca", "guest": "Si", "share": 0.1, "nitrogen": 0}, "what": "one periodic stack of amorphous Ca₀.₉Si₀.₁O₁.₁ and GaN(0001), with two interfaces", "formula": "Ca50Ga120H18N120O71Si6", "method": "Quenched from the melt with the learned potential PET-MAD, and partly relaxed in r²SCAN with the channel's inner planes held. The barriers use this stack's line-up, HSE06 edges for the channel, and dielectric-dependent PBE0 edges for the vibrating glass. The channel is two mirrored halves, whose backs are capped with hydrogen and face each other across a gap.", "check_against_measurements": {"summary": "Barriers for holes were compared with 18 photoemission values from three groups, mostly of simple oxides on GaN. A change of insulator within one group's values was 0.63 eV off, against 1.03 eV for predicting no change, but among the metal oxides alone it was hardly better than predicting no change. Barriers for electrons failed the same check (1.6 eV off, no better than no change), and oxynitrides, the interface's own dipole and the other properties are unchecked.", "properties": {"barrier for holes": {"bar": "missed, with an error in a change of 0.63 eV, where 0.5 was allowed and predicting no change gives 1.03", "least_change_taken_as_resolved": "0.65 eV"}}, "failed": {"barrier for electrons": "an error in a change of 1.63 eV, against a bar of 0.50 and 1.60 for predicting no change"}}, "known_limit": "Against 12 measured cases on GaN and SiC, ten of this method's conduction edges were within about 0.8 eV, as often high as low. MgO's was about 3 eV too low, and that of an oxide of Al and Ti 1.5 eV too high. So a change in the barrier for electrons between insulators was no better than predicting none.", "caveats": ["By our own rule, a cell is partly crystallised if its cations' strongest Bragg peak is over half a perfect crystal's. Glassy ones have 0.15 to 0.4 of it, and some lie between.", "The hybrid's gaps of these glasses can miss those of real films by about 2 eV either way. Silica's is 9.9 eV against a measured 8.9 (Afanas'ev and Stesmans, 2000), and MgO's barriers on GaN are 2.3 eV for holes and 0.1 for electrons, against a measured 1.2 and 2.8 (Supardan and colleagues, 2019)."], "quench_ps": 13.8, "partly_crystallised": false, "strongest_bragg_peak_of_the_cations": 0.234, "barriers_ev": {"electrons": 1.638, "holes": 0.48}, "r2scan_gap_at_one_k_point_ev": 1.777, "largest_force_left_ev_angstrom": 0.039, "structure_from_learned_potential": {"lattice_angstrom": [[9.567, 5.524, 0.0], [-9.567, 5.524, 0.0], [0.0, 0.0, 50.178]], "sites_fractional": [["Ga", 0.0033, 0.5014, 0.5514], ["Ga", 0.1683, 0.8338, 0.5621], ["Ga", 0.9941, 0.9967, 0.5579], ["Ga", 0.171, 0.337, 0.5569], ["Ga", 0.3433, 0.6719, 0.5614], ["Ga", 0.3322, 0.1639, 0.5604], ["Ga", 0.5004, 0.4961, 0.5605], ["Ga", 0.6651, 0.8356, 0.5581], ["Ga", 0.5032, 0.0043, 0.5632], ["Ga", 0.6761, 0.3336, 0.5605], ["Ga", 0.8335, 0.67, 0.5519], ["Ga", 0.8375, 0.1653, 0.5573], ["N", 0.1717, 0.6687, 0.5474], ["N", 0.3334, 0.9969, 0.5475], ["N", 0.1635, 0.1646, 0.5466], ["N", 0.3382, 0.5039, 0.5464], ["N", 0.5013, 0.8387, 0.5467], ["N", 0.505, 0.3306, 0.5472], ["N", 0.6654, 0.6666, 0.546], ["N", 0.8321, 0.9981, 0.5447], ["N", 0.6705, 0.1661, 0.5468], ["N", 0.8366, 0.5037, 0.5454], ["N", 0.0039, 0.8339, 0.5459], ["N", 0.0006, 0.3341, 0.5445], ["Ga", 0.1706, 0.67, 0.5073], ["Ga", 0.3346, 0.0001, 0.5086], ["Ga", 0.1671, 0.1662, 0.5075], ["Ga", 0.3348, 0.5016, 0.5076], ["Ga", 0.4999, 0.8352, 0.508], ["Ga", 0.5002, 0.3326, 0.5083], ["Ga", 0.6639, 0.6664, 0.5066], ["Ga", 0.8329, 0.9994, 0.5065], ["Ga", 0.6657, 0.1653, 0.508], ["Ga", 0.8314, 0.4983, 0.5056], ["Ga", 0.0031, 0.8353, 0.5066], ["Ga", 0.9998, 0.3314, 0.5057], ["N", 0.0, 0.5, 0.4946], ["N", 0.1667, 0.8333, 0.4946], ["N", 0.0, 0.0, 0.4946], ["N", 0.1667, 0.3333, 0.4946], ["N", 0.3333, 0.6667, 0.4946], ["N", 0.3333, 0.1667, 0.4946], ["N", 0.5, 0.5, 0.4946], ["N", 0.6667, 0.8333, 0.4946], ["N", 0.5, 0.0, 0.4946], ["N", 0.6667, 0.3333, 0.4946], ["N", 0.8333, 0.6667, 0.4946], ["N", 0.8333, 0.1667, 0.4946], ["Ga", 0.0, 0.5, 0.4556], ["Ga", 0.1667, 0.8333, 0.4556], ["Ga", 0.0, 0.0, 0.4556], ["Ga", 0.1667, 0.3333, 0.4556], ["Ga", 0.3333, 0.6667, 0.4556], ["Ga", 0.3333, 0.1667, 0.4556], ["Ga", 0.5, 0.5, 0.4556], ["Ga", 0.6667, 0.8333, 0.4556], ["Ga", 0.5, 0.0, 0.4556], ["Ga", 0.6667, 0.3333, 0.4556], ["Ga", 0.8333, 0.6667, 0.4556], ["Ga", 0.8333, 0.1667, 0.4556], ["N", 0.1667, 0.6667, 0.4429], ["N", 0.3333, 1.0, 0.4429], ["N", 0.1667, 0.1667, 0.4429], ["N", 0.3333, 0.5, 0.4429], ["N", 0.5, 0.8333, 0.4429], ["N", 0.5, 0.3333, 0.4429], ["N", 0.6667, 0.6667, 0.4429], ["N", 0.8333, 1.0, 0.4429], ["N", 0.6667, 0.1667, 0.4429], ["N", 0.8333, 0.5, 0.4429], ["N", 0.0, 0.8333, 0.4429], ["N", 1.0, 0.3333, 0.4429], ["Ga", 0.1667, 0.6667, 0.4039], ["Ga", 0.3333, 1.0, 0.4039], ["Ga", 0.1667, 0.1667, 0.4039], ["Ga", 0.3333, 0.5, 0.4039], ["Ga", 0.5, 0.8333, 0.4039], ["Ga", 0.5, 0.3333, 0.4039], ["Ga", 0.6667, 0.6667, 0.4039], ["Ga", 0.8333, 1.0, 0.4039], ["Ga", 0.6667, 0.1667, 0.4039], ["Ga", 0.8333, 0.5, 0.4039], ["Ga", 0.0, 0.8333, 0.4039], ["Ga", 1.0, 0.3333, 0.4039], ["N", 0.0, 0.5, 0.3911], ["N", 0.1667, 0.8333, 0.3911], ["N", 0.0, 0.0, 0.3911], ["N", 0.1667, 0.3333, 0.3911], ["N", 0.3333, 0.6667, 0.3911], ["N", 0.3333, 0.1667, 0.3911], ["N", 0.5, 0.5, 0.3911], ["N", 0.6667, 0.8333, 0.3911], ["N", 0.5, 0.0, 0.3911], ["N", 0.6667, 0.3333, 0.3911], ["N", 0.8333, 0.6667, 0.3911], ["N", 0.8333, 0.1667, 0.3911], ["Ga", 0.0, 0.5, 0.3521], ["Ga", 0.1667, 0.8333, 0.3521], ["Ga", 0.0, 0.0, 0.3521], ["Ga", 0.1667, 0.3333, 0.3521], ["Ga", 0.3333, 0.6667, 0.3521], ["Ga", 0.3333, 0.1667, 0.3521], ["Ga", 0.5, 0.5, 0.3521], ["Ga", 0.6667, 0.8333, 0.3521], ["Ga", 0.5, 0.0, 0.3521], ["Ga", 0.6667, 0.3333, 0.3521], ["Ga", 0.8333, 0.6667, 0.3521], ["Ga", 0.8333, 0.1667, 0.3521], ["N", 0.1667, 0.6667, 0.3394], ["N", 0.3333, 1.0, 0.3394], ["N", 0.1667, 0.1667, 0.3394], ["N", 0.3333, 0.5, 0.3394], ["N", 0.5, 0.8333, 0.3394], ["N", 0.5, 0.3333, 0.3394], ["N", 0.6667, 0.6667, 0.3394], ["N", 0.8333, 1.0, 0.3394], ["N", 0.6667, 0.1667, 0.3394], ["N", 0.8333, 0.5, 0.3394], ["N", 0.0, 0.8333, 0.3394], ["N", 1.0, 0.3333, 0.3394], ["H", 0.3333, 1.0, 0.319], ["H", 0.1667, 0.1667, 0.319], ["H", 0.3333, 0.5, 0.319], ["H", 0.5, 0.8333, 0.319], ["H", 0.6667, 0.6667, 0.319], ["H", 0.6667, 0.1667, 0.319], ["H", 0.8333, 0.5, 0.319], ["H", 0.0, 0.8333, 0.319], ["H", 1.0, 0.3333, 0.319], ["Ga", 0.0037, 0.4914, 0.9988], ["Ga", 0.1599, 0.8213, 0.996], ["Ga", 0.0009, 0.9985, 0.0019], ["Ga", 0.175, 0.3322, 0.0008], ["Ga", 0.3397, 0.6679, 0.9984], ["Ga", 0.3308, 0.1605, 0.9965], ["Ga", 0.5003, 0.4994, 0.01], ["Ga", 0.6676, 0.8356, 0.0009], ["Ga", 0.5015, 0.0005, 0.9975], ["Ga", 0.6672, 0.3429, 0.9971], ["Ga", 0.8357, 0.6705, 0.0003], ["Ga", 0.8346, 0.1643, 0.0009], ["N", 0.1677, 0.6596, 0.0116], ["N", 0.3295, 0.9936, 0.0103], ["N", 0.1695, 0.1627, 0.0129], ["N", 0.3352, 0.503, 0.0147], ["N", 0.5026, 0.8361, 0.0126], ["N", 0.4967, 0.3286, 0.0129], ["N", 0.6688, 0.6679, 0.0137], ["N", 0.8339, 0.9993, 0.014], ["N", 0.6679, 0.1731, 0.011], ["N", 0.8395, 0.5026, 0.0108], ["N", 0.0024, 0.8316, 0.0131], ["N", 0.0046, 0.3296, 0.0128], ["Ga", 0.1667, 0.6662, 0.0507], ["Ga", 0.3322, 0.9983, 0.05], ["Ga", 0.1679, 0.1661, 0.0516], ["Ga", 0.3309, 0.501, 0.0532], ["Ga", 0.4998, 0.834, 0.0513], ["Ga", 0.4992, 0.3288, 0.0523], ["Ga", 0.6697, 0.6697, 0.0531], ["Ga", 0.8338, 0.0005, 0.0524], ["Ga", 0.6661, 0.167, 0.0506], ["Ga", 0.8345, 0.4999, 0.0509], ["Ga", 0.0019, 0.8334, 0.0516], ["Ga", 0.0005, 0.3332, 0.0517], ["N", 0.0, 0.5, 0.0645], ["N", 0.1667, 0.8333, 0.0645], ["N", 0.0, 0.0, 0.0645], ["N", 0.1667, 0.3333, 0.0645], ["N", 0.3333, 0.6667, 0.0645], ["N", 0.3333, 0.1667, 0.0645], ["N", 0.5, 0.5, 0.0645], ["N", 0.6667, 0.8333, 0.0645], ["N", 0.5, 0.0, 0.0645], ["N", 0.6667, 0.3333, 0.0645], ["N", 0.8333, 0.6667, 0.0645], ["N", 0.8333, 0.1667, 0.0645], ["Ga", 0.0, 0.5, 0.1035], ["Ga", 0.1667, 0.8333, 0.1035], ["Ga", 0.0, 0.0, 0.1035], ["Ga", 0.1667, 0.3333, 0.1035], ["Ga", 0.3333, 0.6667, 0.1035], ["Ga", 0.3333, 0.1667, 0.1035], ["Ga", 0.5, 0.5, 0.1035], ["Ga", 0.6667, 0.8333, 0.1035], ["Ga", 0.5, 0.0, 0.1035], ["Ga", 0.6667, 0.3333, 0.1035], ["Ga", 0.8333, 0.6667, 0.1035], ["Ga", 0.8333, 0.1667, 0.1035], ["N", 0.1667, 0.6667, 0.1163], ["N", 0.3333, 1.0, 0.1163], ["N", 0.1667, 0.1667, 0.1163], ["N", 0.3333, 0.5, 0.1163], ["N", 0.5, 0.8333, 0.1163], ["N", 0.5, 0.3333, 0.1163], ["N", 0.6667, 0.6667, 0.1163], ["N", 0.8333, 1.0, 0.1163], ["N", 0.6667, 0.1667, 0.1163], ["N", 0.8333, 0.5, 0.1163], ["N", 0.0, 0.8333, 0.1163], ["N", 1.0, 0.3333, 0.1163], ["Ga", 0.1667, 0.6667, 0.1553], ["Ga", 0.3333, 1.0, 0.1553], ["Ga", 0.1667, 0.1667, 0.1553], ["Ga", 0.3333, 0.5, 0.1553], ["Ga", 0.5, 0.8333, 0.1553], ["Ga", 0.5, 0.3333, 0.1553], ["Ga", 0.6667, 0.6667, 0.1553], ["Ga", 0.8333, 1.0, 0.1553], ["Ga", 0.6667, 0.1667, 0.1553], ["Ga", 0.8333, 0.5, 0.1553], ["Ga", 0.0, 0.8333, 0.1553], ["Ga", 1.0, 0.3333, 0.1553], ["N", 0.0, 0.5, 0.168], ["N", 0.1667, 0.8333, 0.168], ["N", 0.0, 0.0, 0.168], ["N", 0.1667, 0.3333, 0.168], ["N", 0.3333, 0.6667, 0.168], ["N", 0.3333, 0.1667, 0.168], ["N", 0.5, 0.5, 0.168], ["N", 0.6667, 0.8333, 0.168], ["N", 0.5, 0.0, 0.168], ["N", 0.6667, 0.3333, 0.168], ["N", 0.8333, 0.6667, 0.168], ["N", 0.8333, 0.1667, 0.168], ["Ga", 0.0, 0.5, 0.207], ["Ga", 0.1667, 0.8333, 0.207], ["Ga", 0.0, 0.0, 0.207], ["Ga", 0.1667, 0.3333, 0.207], ["Ga", 0.3333, 0.6667, 0.207], ["Ga", 0.3333, 0.1667, 0.207], ["Ga", 0.5, 0.5, 0.207], ["Ga", 0.6667, 0.8333, 0.207], ["Ga", 0.5, 0.0, 0.207], ["Ga", 0.6667, 0.3333, 0.207], ["Ga", 0.8333, 0.6667, 0.207], ["Ga", 0.8333, 0.1667, 0.207], ["N", 0.1667, 0.6667, 0.2198], ["N", 0.3333, 1.0, 0.2198], ["N", 0.1667, 0.1667, 0.2198], ["N", 0.3333, 0.5, 0.2198], ["N", 0.5, 0.8333, 0.2198], ["N", 0.5, 0.3333, 0.2198], ["N", 0.6667, 0.6667, 0.2198], ["N", 0.8333, 1.0, 0.2198], ["N", 0.6667, 0.1667, 0.2198], ["N", 0.8333, 0.5, 0.2198], ["N", 0.0, 0.8333, 0.2198], ["N", 1.0, 0.3333, 0.2198], ["H", 0.3333, 1.0, 0.2401], ["H", 0.1667, 0.1667, 0.2401], ["H", 0.3333, 0.5, 0.2401], ["H", 0.5, 0.8333, 0.2401], ["H", 0.6667, 0.6667, 0.2401], ["H", 0.6667, 0.1667, 0.2401], ["H", 0.8333, 0.5, 0.2401], ["H", 0.0, 0.8333, 0.2401], ["H", 1.0, 0.3333, 0.2401], ["Ca", 0.0555, 0.6237, 0.8721], ["O", 0.8441, 0.9729, 0.6981], ["O", 0.4188, 0.8765, 0.6729], ["O", 0.7474, 0.8848, 0.7589], ["O", 0.361, 0.6647, 0.9627], ["O", 0.1228, 0.1103, 0.7455], ["Ca", 0.649, 0.9346, 0.672], ["Ca", 0.969, 0.6813, 0.6296], ["O", 0.9806, 0.4324, 0.9599], ["Ca", 0.6455, 0.2585, 0.7462], ["Ca", 0.3416, 0.8519, 0.623], ["O", 0.7745, 0.3322, 0.7969], ["Ca", 0.0767, 0.0156, 0.7035], ["Ca", 0.1626, 0.7958, 0.6844], ["O", 0.4916, 0.9038, 0.9057], ["O", 0.1248, 0.5838, 0.7041], ["O", 0.5538, 0.8219, 0.8186], ["Ca", 0.8572, 0.193, 0.8269], ["Ca", 0.5376, 0.4971, 0.7698], ["O", 0.0211, 0.2791, 0.9232], ["Ca", 0.1454, 0.1661, 0.9386], ["O", 0.7255, 0.3518, 0.5954], ["Ca", 0.3254, 0.8144, 0.939], ["Ca", 0.2031, 0.7875, 0.8011], ["Ca", 0.4184, 0.9001, 0.7221], ["Ca", 0.5415, 0.6046, 0.8291], ["O", 0.9626, 0.39, 0.856], ["Ca", 0.6207, 0.48, 0.6827], ["O", 0.0073, 0.802, 0.7235], ["Si", 0.4979, 0.9257, 0.8279], ["O", 0.3182, 0.1596, 0.596], ["Ca", 0.3498, 0.2371, 0.7259], ["O", 0.9473, 0.7277, 0.8493], ["O", 0.3464, 0.1782, 0.9597], ["O", 0.3164, 0.3736, 0.9122], ["Ca", 0.9445, 0.8918, 0.8222], ["O", 0.5173, 0.0275, 0.5994], ["Ca", 0.6561, 0.7565, 0.7204], ["O", 0.8808, 0.1586, 0.5931], ["O", 0.5081, 0.4922, 0.5959], ["Si", 0.8098, 0.8763, 0.6122], ["O", 0.6265, 0.0485, 0.7391], ["O", 0.1454, 0.8177, 0.5982], ["O", 0.5102, 0.9989, 0.9611], ["O", 0.3369, 0.5176, 0.6479], ["Si", 0.8428, 0.8498, 0.9525], ["O", 0.164, 0.2356, 0.6887], ["Ca", 0.6702, 0.9799, 0.9342], ["Ca", 0.5458, 0.194, 0.9391], ["Ca", 0.4459, 0.4095, 0.9488], ["O", 0.6967, 0.5902, 0.735], ["Ca", 0.1454, 0.2068, 0.7842], ["O", 0.1253, 0.7654, 0.9612], ["Ca", 0.1946, 0.5325, 0.6213], ["O", 0.045, 0.5433, 0.7942], ["Ca", 0.2192, 0.5784, 0.7466], ["O", 0.7327, 0.1657, 0.6656], ["O", 0.5298, 0.2417, 0.8954], ["O", 0.4656, 0.2662, 0.7682], ["O", 0.672, 0.8382, 0.5946], ["O", 0.5705, 0.3067, 0.71], ["O", 0.5818, 0.3952, 0.8367], ["O", 0.3152, 0.4922, 0.851], ["O", 0.0813, 0.1696, 0.6294], ["Ca", 0.4692, 0.4017, 0.8763], ["O", 0.2108, 0.6069, 0.9003], ["O", 0.3613, 0.695, 0.5973], ["Ca", 0.9072, 0.5787, 0.9432], ["O", 0.9863, 0.9818, 0.9649], ["O", 0.487, 0.2985, 0.6546], ["O", 0.0146, 0.1238, 0.8238], ["O", 0.4489, 0.9778, 0.8017], ["Ca", 0.1756, 0.4507, 0.8164], ["Ca", 0.9735, 0.461, 0.6707], ["Ca", 0.8407, 0.7938, 0.6688], ["O", 0.8479, 0.1535, 0.9643], ["Ca", 0.5432, 0.8685, 0.7716], ["O", 0.8043, 0.9599, 0.6385], ["O", 0.0675, 0.8734, 0.7901], ["O", 0.9804, 0.3329, 0.6329], ["Ca", 0.1842, 0.9352, 0.7512], ["O", 0.1361, 0.6533, 0.6471], ["Si", 0.9051, 0.2804, 0.9428], ["Ca", 0.8598, 0.7702, 0.7636], ["O", 0.8425, 0.869, 0.921], ["O", 0.2862, 0.7971, 0.7597], ["Si", 0.0205, 0.2466, 0.6113], ["Ca", 0.5221, 0.3155, 0.6117], ["Si", 0.9232, 0.3964, 0.7802], ["O", 0.3586, 0.8417, 0.8474], ["Ca", 0.8918, 0.5773, 0.7204], ["O", 0.8541, 0.5782, 0.6736], ["Ca", 0.4228, 0.7032, 0.8784], ["Ca", 0.7243, 0.177, 0.6203], ["Ca", 0.2865, 0.3038, 0.6527], ["O", 0.8273, 0.7032, 0.9637], ["O", 0.3128, 0.4605, 0.7828], ["O", 0.7191, 0.6455, 0.7988], ["Ca", 0.1432, 0.3833, 0.8816], ["O", 0.9777, 0.2834, 0.7834], ["O", 0.9499, 0.9459, 0.5935], ["O", 0.2282, 0.3464, 0.9665], ["Ca", 0.9501, 0.1532, 0.6671], ["O", 0.7022, 0.8462, 0.9646], ["O", 0.8728, 0.5622, 0.8998], ["Ca", 0.4627, 0.0336, 0.8775], ["O", 0.4351, 0.6994, 0.7274], ["O", 0.655, 0.3933, 0.9626], ["O", 0.0691, 0.8908, 0.6575], ["Ca", 0.3474, 0.6338, 0.6841], ["O", 0.7911, 0.7297, 0.6237], ["O", 0.6153, 0.0721, 0.8429], ["O", 0.3049, 0.0224, 0.7103], ["O", 0.1457, 0.3577, 0.5923], ["O", 0.6043, 0.695, 0.6755], ["O", 0.8924, 0.4143, 0.7493], ["Ca", 0.7626, 0.3438, 0.8848], ["Ca", 0.2093, 0.4905, 0.9379], ["Ca", 0.1405, 0.0076, 0.6189], ["O", 0.7698, 0.2473, 0.9249], ["Ca", 0.8544, 0.0851, 0.7399], ["O", 0.5981, 0.6436, 0.8727], ["Ca", 0.8051, 0.5357, 0.822], ["Ca", 0.5321, 0.6467, 0.6248], ["Ca", 0.8129, 0.7198, 0.8857], ["Ca", 0.5143, 0.1448, 0.6796], ["Ca", 0.538, 0.2201, 0.8081]]}, "structure_after_r2scan": {"lattice_angstrom": [[9.567, 5.524, 0.0], [-9.567, 5.524, 0.0], [0.0, 0.0, 50.178]], "sites_fractional": [["Ga", 0.0024, 0.5017, 0.5522], ["Ga", 0.1669, 0.8367, 0.5627], ["Ga", 0.992, 0.9981, 0.5588], ["Ga", 0.1695, 0.3396, 0.558], ["Ga", 0.3412, 0.6741, 0.5621], ["Ga", 0.3329, 0.1663, 0.5611], ["Ga", 0.4993, 0.4995, 0.5608], ["Ga", 0.6642, 0.837, 0.5584], ["Ga", 0.5024, 0.0049, 0.5635], ["Ga", 0.672, 0.3342, 0.5611], ["Ga", 0.8328, 0.6704, 0.5527], ["Ga", 0.8364, 0.1671, 0.5578], ["N", 0.1697, 0.6708, 0.5477], ["N", 0.333, 0.9992, 0.5478], ["N", 0.1625, 0.1667, 0.5475], ["N", 0.3362, 0.5057, 0.5467], ["N", 0.5003, 0.8392, 0.5468], ["N", 0.5033, 0.3336, 0.5473], ["N", 0.6655, 0.6686, 0.5461], ["N", 0.8313, 0.0001, 0.545], ["N", 0.6696, 0.1681, 0.5471], ["N", 0.8351, 0.5036, 0.5457], ["N", 0.0022, 0.836, 0.5463], ["N", 0.9998, 0.3347, 0.5445], ["Ga", 0.1704, 0.6703, 0.5078], ["Ga", 0.3345, 0.0004, 0.5089], ["Ga", 0.167, 0.1666, 0.5081], ["Ga", 0.3344, 0.5018, 0.508], ["Ga", 0.4996, 0.8352, 0.5083], ["Ga", 0.5, 0.3329, 0.5085], ["Ga", 0.6641, 0.6666, 0.507], ["Ga", 0.8329, 0.9997, 0.5069], ["Ga", 0.6656, 0.1656, 0.5083], ["Ga", 0.8314, 0.4985, 0.5061], ["Ga", 0.0029, 0.8356, 0.5071], ["Ga", 0.9998, 0.3315, 0.506], ["N", 0.0, 0.5, 0.4946], ["N", 0.1667, 0.8333, 0.4946], ["N", 0.0, 0.0, 0.4946], ["N", 0.1667, 0.3333, 0.4946], ["N", 0.3333, 0.6667, 0.4946], ["N", 0.3333, 0.1667, 0.4946], ["N", 0.5, 0.5, 0.4946], ["N", 0.6667, 0.8333, 0.4946], ["N", 0.5, 0.0, 0.4946], ["N", 0.6667, 0.3333, 0.4946], ["N", 0.8333, 0.6667, 0.4946], ["N", 0.8333, 0.1667, 0.4946], ["Ga", 0.0, 0.5, 0.4556], ["Ga", 0.1667, 0.8333, 0.4556], ["Ga", 0.0, 0.0, 0.4556], ["Ga", 0.1667, 0.3333, 0.4556], ["Ga", 0.3333, 0.6667, 0.4556], ["Ga", 0.3333, 0.1667, 0.4556], ["Ga", 0.5, 0.5, 0.4556], ["Ga", 0.6667, 0.8333, 0.4556], ["Ga", 0.5, 0.0, 0.4556], ["Ga", 0.6667, 0.3333, 0.4556], ["Ga", 0.8333, 0.6667, 0.4556], ["Ga", 0.8333, 0.1667, 0.4556], ["N", 0.1667, 0.6667, 0.4429], ["N", 0.3333, 1.0, 0.4429], ["N", 0.1667, 0.1667, 0.4429], ["N", 0.3333, 0.5, 0.4429], ["N", 0.5, 0.8333, 0.4429], ["N", 0.5, 0.3333, 0.4429], ["N", 0.6667, 0.6667, 0.4429], ["N", 0.8333, 1.0, 0.4429], ["N", 0.6667, 0.1667, 0.4429], ["N", 0.8333, 0.5, 0.4429], ["N", 0.0, 0.8333, 0.4429], ["N", 1.0, 0.3333, 0.4429], ["Ga", 0.1667, 0.6667, 0.4039], ["Ga", 0.3333, 1.0, 0.4039], ["Ga", 0.1667, 0.1667, 0.4039], ["Ga", 0.3333, 0.5, 0.4039], ["Ga", 0.5, 0.8333, 0.4039], ["Ga", 0.5, 0.3333, 0.4039], ["Ga", 0.6667, 0.6667, 0.4039], ["Ga", 0.8333, 1.0, 0.4039], ["Ga", 0.6667, 0.1667, 0.4039], ["Ga", 0.8333, 0.5, 0.4039], ["Ga", 0.0, 0.8333, 0.4039], ["Ga", 1.0, 0.3333, 0.4039], ["N", 0.0, 0.5, 0.3911], ["N", 0.1667, 0.8333, 0.3911], ["N", 0.0, 0.0, 0.3911], ["N", 0.1667, 0.3333, 0.3911], ["N", 0.3333, 0.6667, 0.3911], ["N", 0.3333, 0.1667, 0.3911], ["N", 0.5, 0.5, 0.3911], ["N", 0.6667, 0.8333, 0.3911], ["N", 0.5, 0.0, 0.3911], ["N", 0.6667, 0.3333, 0.3911], ["N", 0.8333, 0.6667, 0.3911], ["N", 0.8333, 0.1667, 0.3911], ["Ga", 0.0, 0.5, 0.3521], ["Ga", 0.1667, 0.8333, 0.3521], ["Ga", 0.0, 0.0, 0.3521], ["Ga", 0.1667, 0.3333, 0.3521], ["Ga", 0.3333, 0.6667, 0.3521], ["Ga", 0.3333, 0.1667, 0.3521], ["Ga", 0.5, 0.5, 0.3521], ["Ga", 0.6667, 0.8333, 0.3521], ["Ga", 0.5, 0.0, 0.3521], ["Ga", 0.6667, 0.3333, 0.3521], ["Ga", 0.8333, 0.6667, 0.3521], ["Ga", 0.8333, 0.1667, 0.3521], ["N", 0.1667, 0.6667, 0.3394], ["N", 0.3333, 1.0, 0.3394], ["N", 0.1667, 0.1667, 0.3394], ["N", 0.3333, 0.5, 0.3394], ["N", 0.5, 0.8333, 0.3394], ["N", 0.5, 0.3333, 0.3394], ["N", 0.6667, 0.6667, 0.3394], ["N", 0.8333, 1.0, 0.3394], ["N", 0.6667, 0.1667, 0.3394], ["N", 0.8333, 0.5, 0.3394], ["N", 0.0, 0.8333, 0.3394], ["N", 1.0, 0.3333, 0.3394], ["H", 0.3333, 1.0, 0.319], ["H", 0.1667, 0.1667, 0.319], ["H", 0.3333, 0.5, 0.319], ["H", 0.5, 0.8333, 0.319], ["H", 0.6667, 0.6667, 0.319], ["H", 0.6667, 0.1667, 0.319], ["H", 0.8333, 0.5, 0.319], ["H", 0.0, 0.8333, 0.319], ["H", 1.0, 0.3333, 0.319], ["Ga", 0.0025, 0.4917, 0.9984], ["Ga", 0.1561, 0.8193, 0.9969], ["Ga", 0.9992, 0.9983, 0.0022], ["Ga", 0.1752, 0.3319, 0.0001], ["Ga", 0.337, 0.6674, 0.9988], ["Ga", 0.3283, 0.1579, 0.9964], ["Ga", 0.4974, 0.4972, 0.0079], ["Ga", 0.665, 0.8342, 0.0013], ["Ga", 0.499, 0.9973, 0.9986], ["Ga", 0.6656, 0.3413, 0.9978], ["Ga", 0.8341, 0.6707, 0.0001], ["Ga", 0.8325, 0.1635, 0.0003], ["N", 0.1653, 0.6584, 0.0121], ["N", 0.3272, 0.9917, 0.0108], ["N", 0.1682, 0.1623, 0.0128], ["N", 0.3339, 0.5021, 0.0144], ["N", 0.5008, 0.8337, 0.0132], ["N", 0.4945, 0.3272, 0.0128], ["N", 0.6661, 0.6656, 0.0134], ["N", 0.8322, 0.9993, 0.014], ["N", 0.6668, 0.1718, 0.0113], ["N", 0.8384, 0.503, 0.0109], ["N", 0.9994, 0.8313, 0.0134], ["N", 0.0034, 0.3287, 0.0122], ["Ga", 0.1663, 0.6659, 0.0508], ["Ga", 0.3317, 0.9982, 0.0501], ["Ga", 0.1679, 0.1662, 0.0514], ["Ga", 0.3314, 0.5009, 0.0528], ["Ga", 0.4995, 0.8336, 0.0516], ["Ga", 0.4988, 0.3294, 0.052], ["Ga", 0.6685, 0.6685, 0.0527], ["Ga", 0.8335, 0.0007, 0.0522], ["Ga", 0.6661, 0.167, 0.0507], ["Ga", 0.8347, 0.5003, 0.0508], ["Ga", 0.0013, 0.8332, 0.0517], ["Ga", 0.0006, 0.3331, 0.0513], ["N", 0.0, 0.5, 0.0645], ["N", 0.1667, 0.8333, 0.0645], ["N", 0.0, 0.0, 0.0645], ["N", 0.1667, 0.3333, 0.0645], ["N", 0.3333, 0.6667, 0.0645], ["N", 0.3333, 0.1667, 0.0645], ["N", 0.5, 0.5, 0.0645], ["N", 0.6667, 0.8333, 0.0645], ["N", 0.5, 0.0, 0.0645], ["N", 0.6667, 0.3333, 0.0645], ["N", 0.8333, 0.6667, 0.0645], ["N", 0.8333, 0.1667, 0.0645], ["Ga", 0.0, 0.5, 0.1035], ["Ga", 0.1667, 0.8333, 0.1035], ["Ga", 0.0, 0.0, 0.1035], ["Ga", 0.1667, 0.3333, 0.1035], ["Ga", 0.3333, 0.6667, 0.1035], ["Ga", 0.3333, 0.1667, 0.1035], ["Ga", 0.5, 0.5, 0.1035], ["Ga", 0.6667, 0.8333, 0.1035], ["Ga", 0.5, 0.0, 0.1035], ["Ga", 0.6667, 0.3333, 0.1035], ["Ga", 0.8333, 0.6667, 0.1035], ["Ga", 0.8333, 0.1667, 0.1035], ["N", 0.1667, 0.6667, 0.1163], ["N", 0.3333, 1.0, 0.1163], ["N", 0.1667, 0.1667, 0.1163], ["N", 0.3333, 0.5, 0.1163], ["N", 0.5, 0.8333, 0.1163], ["N", 0.5, 0.3333, 0.1163], ["N", 0.6667, 0.6667, 0.1163], ["N", 0.8333, 1.0, 0.1163], ["N", 0.6667, 0.1667, 0.1163], ["N", 0.8333, 0.5, 0.1163], ["N", 0.0, 0.8333, 0.1163], ["N", 1.0, 0.3333, 0.1163], ["Ga", 0.1667, 0.6667, 0.1553], ["Ga", 0.3333, 1.0, 0.1553], ["Ga", 0.1667, 0.1667, 0.1553], ["Ga", 0.3333, 0.5, 0.1553], ["Ga", 0.5, 0.8333, 0.1553], ["Ga", 0.5, 0.3333, 0.1553], ["Ga", 0.6667, 0.6667, 0.1553], ["Ga", 0.8333, 1.0, 0.1553], ["Ga", 0.6667, 0.1667, 0.1553], ["Ga", 0.8333, 0.5, 0.1553], ["Ga", 0.0, 0.8333, 0.1553], ["Ga", 1.0, 0.3333, 0.1553], ["N", 0.0, 0.5, 0.168], ["N", 0.1667, 0.8333, 0.168], ["N", 0.0, 0.0, 0.168], ["N", 0.1667, 0.3333, 0.168], ["N", 0.3333, 0.6667, 0.168], ["N", 0.3333, 0.1667, 0.168], ["N", 0.5, 0.5, 0.168], ["N", 0.6667, 0.8333, 0.168], ["N", 0.5, 0.0, 0.168], ["N", 0.6667, 0.3333, 0.168], ["N", 0.8333, 0.6667, 0.168], ["N", 0.8333, 0.1667, 0.168], ["Ga", 0.0, 0.5, 0.207], ["Ga", 0.1667, 0.8333, 0.207], ["Ga", 0.0, 0.0, 0.207], ["Ga", 0.1667, 0.3333, 0.207], ["Ga", 0.3333, 0.6667, 0.207], ["Ga", 0.3333, 0.1667, 0.207], ["Ga", 0.5, 0.5, 0.207], ["Ga", 0.6667, 0.8333, 0.207], ["Ga", 0.5, 0.0, 0.207], ["Ga", 0.6667, 0.3333, 0.207], ["Ga", 0.8333, 0.6667, 0.207], ["Ga", 0.8333, 0.1667, 0.207], ["N", 0.1667, 0.6667, 0.2198], ["N", 0.3333, 1.0, 0.2198], ["N", 0.1667, 0.1667, 0.2198], ["N", 0.3333, 0.5, 0.2198], ["N", 0.5, 0.8333, 0.2198], ["N", 0.5, 0.3333, 0.2198], ["N", 0.6667, 0.6667, 0.2198], ["N", 0.8333, 1.0, 0.2198], ["N", 0.6667, 0.1667, 0.2198], ["N", 0.8333, 0.5, 0.2198], ["N", 0.0, 0.8333, 0.2198], ["N", 1.0, 0.3333, 0.2198], ["H", 0.3333, 1.0, 0.2401], ["H", 0.1667, 0.1667, 0.2401], ["H", 0.3333, 0.5, 0.2401], ["H", 0.5, 0.8333, 0.2401], ["H", 0.6667, 0.6667, 0.2401], ["H", 0.6667, 0.1667, 0.2401], ["H", 0.8333, 0.5, 0.2401], ["H", 0.0, 0.8333, 0.2401], ["H", 1.0, 0.3333, 0.2401], ["Ca", 0.0432, 0.6316, 0.8757], ["O", 0.8316, 0.9913, 0.6999], ["O", 0.4107, 0.898, 0.6753], ["O", 0.7381, 0.906, 0.7614], ["O", 0.35, 0.6654, 0.9632], ["O", 0.129, 0.1387, 0.7485], ["Ca", 0.6371, 0.9469, 0.6731], ["Ca", 0.9669, 0.7041, 0.6321], ["O", 0.9762, 0.4305, 0.9599], ["Ca", 0.6468, 0.2915, 0.7503], ["Ca", 0.3372, 0.865, 0.6237], ["O", 0.7714, 0.3594, 0.7993], ["Ca", 0.0672, 0.0428, 0.7075], ["Ca", 0.1634, 0.8262, 0.6862], ["O", 0.478, 0.9242, 0.9077], ["O", 0.1233, 0.6176, 0.707], ["O", 0.5677, 0.8699, 0.8216], ["Ca", 0.8558, 0.2192, 0.8295], ["Ca", 0.525, 0.5228, 0.7716], ["O", 0.0151, 0.2776, 0.9233], ["Ca", 0.1335, 0.1641, 0.9383], ["O", 0.7151, 0.3568, 0.5962], ["Ca", 0.31, 0.8126, 0.9404], ["Ca", 0.2028, 0.8141, 0.8048], ["Ca", 0.4144, 0.9263, 0.7251], ["Ca", 0.5422, 0.6561, 0.831], ["O", 0.9666, 0.4143, 0.8558], ["Ca", 0.6169, 0.4993, 0.6856], ["O", 0.9946, 0.829, 0.7276], ["Si", 0.4997, 0.9623, 0.8318], ["O", 0.3238, 0.1685, 0.5967], ["Ca", 0.3526, 0.2542, 0.7304], ["O", 0.9546, 0.7598, 0.8529], ["O", 0.3387, 0.1632, 0.9596], ["O", 0.2986, 0.3738, 0.9102], ["Ca", 0.9781, 0.9434, 0.8287], ["O", 0.5157, 0.029, 0.5994], ["Ca", 0.65, 0.7769, 0.7228], ["O", 0.8775, 0.1682, 0.5937], ["O", 0.5059, 0.5053, 0.5962], ["Si", 0.8043, 0.8878, 0.6134], ["O", 0.6217, 0.0787, 0.7431], ["O", 0.1423, 0.8288, 0.5988], ["O", 0.5058, 0.9888, 0.9626], ["O", 0.3279, 0.538, 0.6496], ["Si", 0.8382, 0.8515, 0.953], ["O", 0.1362, 0.2561, 0.6907], ["Ca", 0.662, 0.9738, 0.9341], ["Ca", 0.5465, 0.1816, 0.941], ["Ca", 0.445, 0.3797, 0.9418], ["O", 0.6896, 0.6107, 0.7379], ["Ca", 0.1495, 0.246, 0.7857], ["O", 0.1117, 0.7576, 0.9626], ["Ca", 0.1841, 0.5467, 0.6223], ["O", 0.0401, 0.5717, 0.7974], ["Ca", 0.2183, 0.6082, 0.7496], ["O", 0.7166, 0.176, 0.6662], ["O", 0.5032, 0.2596, 0.9023], ["O", 0.4623, 0.2951, 0.7724], ["O", 0.6686, 0.8447, 0.5947], ["O", 0.5669, 0.3248, 0.7128], ["O", 0.6143, 0.4053, 0.8473], ["O", 0.3167, 0.5152, 0.8523], ["O", 0.079, 0.186, 0.6306], ["Ca", 0.4569, 0.4261, 0.8757], ["O", 0.2021, 0.6162, 0.9025], ["O", 0.3547, 0.7032, 0.5978], ["Ca", 0.887, 0.5643, 0.9435], ["O", 0.9819, 0.9826, 0.9653], ["O", 0.4757, 0.3193, 0.6572], ["O", 0.0348, 0.172, 0.8285], ["O", 0.4483, 0.0142, 0.8059], ["Ca", 0.1651, 0.4714, 0.8196], ["Ca", 0.9787, 0.4901, 0.6735], ["Ca", 0.8346, 0.8138, 0.6708], ["O", 0.835, 0.1524, 0.9634], ["Ca", 0.5395, 0.9017, 0.7748], ["O", 0.7947, 0.975, 0.6387], ["O", 0.0589, 0.8932, 0.794], ["O", 0.9722, 0.345, 0.6333], ["Ca", 0.1735, 0.9548, 0.7544], ["O", 0.1344, 0.6732, 0.6488], ["Si", 0.8975, 0.2811, 0.942], ["Ca", 0.8462, 0.7883, 0.7684], ["O", 0.8378, 0.8784, 0.9216], ["O", 0.2874, 0.8274, 0.7636], ["Si", 0.016, 0.2598, 0.6122], ["Ca", 0.5192, 0.3334, 0.6143], ["Si", 0.9216, 0.4248, 0.7831], ["O", 0.3583, 0.8667, 0.8501], ["Ca", 0.8914, 0.6059, 0.7231], ["O", 0.853, 0.6014, 0.6762], ["Ca", 0.4099, 0.7221, 0.8807], ["Ca", 0.7186, 0.1847, 0.621], ["Ca", 0.274, 0.3238, 0.6569], ["O", 0.8227, 0.704, 0.9634], ["O", 0.3041, 0.4918, 0.7842], ["O", 0.6958, 0.6484, 0.8021], ["Ca", 0.1328, 0.3884, 0.8818], ["O", 0.9742, 0.3106, 0.7868], ["O", 0.9468, 0.9551, 0.5948], ["O", 0.2329, 0.3438, 0.966], ["Ca", 0.9346, 0.1681, 0.668], ["O", 0.6971, 0.846, 0.9651], ["O", 0.8541, 0.5666, 0.9006], ["Ca", 0.4413, 0.0532, 0.8811], ["O", 0.4309, 0.7279, 0.7291], ["O", 0.6537, 0.3875, 0.963], ["O", 0.0634, 0.9105, 0.6583], ["Ca", 0.3396, 0.6578, 0.6861], ["O", 0.7843, 0.7431, 0.6261], ["O", 0.61, 0.1057, 0.8483], ["O", 0.295, 0.041, 0.713], ["O", 0.1405, 0.3714, 0.5928], ["O", 0.5978, 0.711, 0.6777], ["O", 0.8938, 0.4436, 0.7521], ["Ca", 0.7266, 0.3538, 0.8827], ["Ca", 0.2085, 0.4884, 0.9383], ["Ca", 0.1403, 0.0268, 0.6199], ["O", 0.7673, 0.2567, 0.9235], ["Ca", 0.8395, 0.1054, 0.7414], ["O", 0.5894, 0.6676, 0.8747], ["Ca", 0.8114, 0.5659, 0.8251], ["Ca", 0.5236, 0.657, 0.6256], ["Ca", 0.8028, 0.7292, 0.8874], ["Ca", 0.5088, 0.1649, 0.6818], ["Ca", 0.5433, 0.2531, 0.8123]]}, "definitions": "The barrier for holes is the channel's valence edge less the insulator's, and that for electrons is the insulator's conduction edge less the channel's. By our own rule, the glass's valence edge passes over one filled level for every 20 anions, which in oxides usually puts it 0.2 to 0.7 eV under the highest, and with nitrogen can put it further. Its conduction edge passes over up to as many empty levels that are spread over fewer than ten atoms.", "run_times": ["r²SCAN and HSE06 on the channel's crystal (4 atoms): 11 s on 16 vCPUs (Intel Xeon).", "melt, quench and vibrations of the glass with PET-MAD, 6 runs (111 atoms): 1,901 to 1,991 s each on 4 vCPUs (AMD EPYC).", "r²SCAN relaxation of the glass in the DFT code, 6 runs (111 atoms): 88 to 778 s each on 16 vCPUs (AMD EPYC, Intel Xeon).", "levels of the glass in the DFT code, once with HSE06 and twice with dielectric-dependent PBE0, 6 runs (111 atoms): 280 to 540 s each on 16 vCPUs (AMD EPYC, Intel Xeon).", "melt and quench of the insulator on the channel with PET-MAD, 10 runs (295 atoms): 713 to 2,824 s each on 16 vCPUs (AMD EPYC, Intel Xeon).", "r²SCAN relaxation of the stack in the DFT code, 10 runs (385 atoms): 631 to 1,367 s each on 16 vCPUs (AMD EPYC, Intel Xeon)."]}